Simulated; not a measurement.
{"formula": "CoPt7", "space_group": "Fm-3m", "property": "surface energy and work function", "of": {"face": "(1 1 1)", "terminations": ["CoPt3, with 4 Pt at 2.26 Å beneath it as cut", "4 Pt, with CoPt3 at 2.26 Å beneath it as cut"]}, "method": {"name": "r²SCAN on a slab", "program": "dft", "known_error": "In our r²SCAN tests on four faces of Fe and Ni, work functions were 0.25 to 1.0 eV too low, and Fe's mean surface energy matched measurement; other magnets' are untested."}, "notes": ["The slab was started in the crystal's magnetic order, and no other was tried at the face.", "The surface stress is rough: in our test on one face of a metal, it went from 0.8 to 1.9 N/m with the mesh and the thickness.", "The moments are sizes, for each element's outermost atoms, however deep those lie. Each is within a sphere whose radius is about 0.4 of its atom's shortest bond, so a change in that bond at the face changes the value by that alone.", "The cut breaks 34.0 Pt–Pt (2.77 Å) and 11.3 Co–Pt (2.77 Å) bonds per nm², for the two new faces together.", "The slab's two sides differ, so its energy and stress are their means, and any pair of numbers is in the order of the terminations.", "The slab is bare and stoichiometric. A learned potential (PET-OMat) chose its cut and starting positions, from which r²SCAN relaxed it, with its middle held. A reconstruction may have been missed, and no other thickness was tried.", "The values leave out spin–orbit coupling.", "The remaining notes are on the crystal's structure and ground state.", "r²SCAN puts the magnetic metals Cr, Fe and Co too low in energy beside many of their compounds, so one that has been made can seem unstable, most of all where that element is among its competing phases.", "r²SCAN can give a metal moments that are too large, or that the real one lacks, and can choose the wrong order."], "structure": {"cell": {"a": 7.821}, "sites": [["Co", "4a", 0, 0, 0], ["Pt", "4b", 0.5, 0.5, 0.5], ["Pt", "24d", 0, 0.25, 0.25]], "relaxed_in": "r²SCAN", "starting_structure": "a calculated one from the Alexandria database", "slab": {"atoms": 24, "thickness_A": 13.5, "surface_cell": {"a": 5.53, "b": 5.53, "gamma": 120.0}}}, "values": {"mean_surface_energy_J_per_m2": 1.7, "work_function_eV": [5.49, 5.59], "mean_tensile_surface_stress_averaged_over_directions_N_per_m": 4.6, "outer_atoms_move_out_from_slab_middle_A": [{"Co": -0.05, "Pt": 0.0}, {"Pt": -0.02}], "moment_within_spheres_of_topmost_atoms_μB": [{"Co": 2.38, "Pt": 0.22}, {"Co": 2.39, "Pt": 0.19}], "their_moment_within_spheres_in_the_crystal_μB": [{"Co": 2.37, "Pt": 0.36}, {"Co": 2.37, "Pt": 0.35}]}, "ground_state": {"method": "r²SCAN", "program": "dft", "energy_above_hull_meV_per_atom": 3, "magnetic_order": "ferromagnetic"}, "run_times": {"this_property": ["The learned potential PET-OMat, first guess at the structure, which DFT may not use (8 atoms): 10 s on 4 vCPUs (AMD EPYC).", "The learned potential PET-OMat, screening and relaxations of candidate slabs, 3 runs (at most 96 atoms): from 29 s (1 face) to 2.4 min (7 faces) on 16 vCPUs (AMD EPYC), summing to 3.6 min.", "r²SCAN relaxation in a fixed cell, 4 runs (spin-polarised, cell with vacuum): from 52 s (24 atoms, 49 k-points, 4 steps) to 2.2 min (32 atoms, 35 k-points, 5 steps) on 16 vCPUs (AMD EPYC), summing to 5.6 min.", "r²SCAN single point, 4 runs (spin-polarised, cell with vacuum): from 39 s (24 atoms, 100 k-points) to 2.8 min (32 atoms, 70 k-points) on 16 vCPUs (AMD EPYC), summing to 6.6 min.", "r²SCAN single point, 3 runs (8 atoms, spin-polarised): from 2.3 min (1,500 k-points) to 5.8 min (1,680 k-points) on 4 vCPUs (AMD EPYC), summing to 12 min.", "Together these used 5.0 vCPU-hours.", "These runs were for 4 cuts of its faces together."]}}